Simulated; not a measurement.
{"formula": "MgV2O6", "space_group": "C2/m", "property": "lattice thermal conductivity", "of": {"temperature_K": 300}, "method": {"name": "the phonons' Boltzmann equation with three-phonon, four-phonon and isotope scattering, and wave-like tunnelling between branches, on forces from r²SCAN+rVV10", "program": "The DFT code, phono3py 4.13 and FourPhonon 1.3, with our own scripts for the force constants", "known_error": "In our test of r²SCAN near 300 K on 44 crystals that are bonded in three dimensions, it lay typically 13% above single crystals' measured values and 50% above polycrystals', and one in ten was off by a factor of 2."}, "notes": ["The crystal is taken as perfectly ordered, and any mixing of its elements on one kind of site, as in a solid solution, would usually lower the conductivity, and greatly if their masses differ widely.", "The conductivity is a mean over directions, for the perfect lattice as it is at 0 K, whether or not that survives to this temperature.", "The force constants were fitted to the forces in 158 randomly displaced supercells, with Born charges found by perturbation theory with r²SCAN.", "The strongest bonds set the cubic forces' share, which says little of a loosely held atom.", "The carriers' medians are weighted by the heat that each mode carries, and that of the free path needn't be the product of the other two. These medians follow whichever modes still carry the heat, so more scattering can raise them.", "The carriers' speed along a direction is only its part that way, and the figures that name no direction are of the mean.", "Branches are counted from the lowest at each wavevector.", "The phonons' mesh has 1,050 wavevectors, and a listed mode's share of the heat is that of all its equivalent wavevectors together. The modes nearest Γ also stand for the longer waves that the mesh misses, so their shares, and those of the lowest frequencies, depend on the mesh.", "Tunnelling between branches is in the conductivity, and is left out of the shares of the heat and of the medians.", "An element's sites are numbered in the order in which the structure lists them.", "Wavevectors q are in the reciprocal axes of the conventional cell.", "The remaining notes are on the crystal's structure and ground state.", "A crystal with this formula and space group has been made, but this one began from another, predicted structure, and needn't have the same arrangement of atoms.", "In our tests on thirteen oxides of pentavalent V, the gap in r²SCAN was from 13% narrower than the measured one to 30% wider, and more often wider."], "values": {"conductivity_W_per_m_K": 7.9, "conductivity_by_axis_W_per_m_K": {"a": 7.5, "b": 12, "c": 4.4}, "principal_conductivities_W_per_m_K": [3.7, 7.8, 12], "isotopically_pure_conductivity_W_per_m_K": 7.9, "conductivity_in_100_nm_grains_W_per_m_K": 6.4, "conductivity_by_axis_within_one_100_nm_grain_W_per_m_K": {"a": 5.6, "b": 10, "c": 3.6}, "frequency_below_which_heat_is_carried_in_100_nm_grains_cm-1": {"50%": 119, "90%": 582}, "percent_of_heat_by_the_lowest_three_branches_in_100_nm_grains": 54, "lattice_thermal_diffusivity_mm2_per_s": 3.3, "isochoric_heat_capacity_MJ_per_m3_K": 2.39, "heat_carriers": {"median_free_path_nm": 11, "median_speed_km_per_s": 3.3, "median_lifetime_ps": 3.2, "percent_of_heat_capacity_that_carries_half_the_heat": 3.6}, "heat_carriers_along_the_best_direction": {"median_speed_km_per_s": 2.9, "median_lifetime_ps": 2.6, "percent_of_heat_capacity_that_carries_half_the_heat": 3.4}, "heat_carriers_along_the_worst_direction": {"median_speed_km_per_s": 1.8, "median_lifetime_ps": 3.5, "percent_of_heat_capacity_that_carries_half_the_heat": 1.6}, "frequency_below_which_heat_is_carried_cm-1": {"50%": 97, "90%": 376}, "percent_of_heat_by_frequency_cm-1": {"0 to 100": 51, "100 to 200": 25, "200 to 300": 10, "300 to 400": 5, "400 to 500": 1, "500 to 600": 1, "600 to 700": 3, "700 to 800": 2, "over 800": 3}, "percent_of_heat_by_branch": {"1": 18, "2": 24, "3": 20, "4": 4, "5": 4, "6": 4, "7 to 27": 26}, "modes_that_carry_the_most_heat": [{"branch": 3, "at": "q = (1/5, 0, 0)", "equivalent_wavevectors": 2, "frequency_cm-1": 39, "speed_km_per_s": 5.8, "lifetime_ps": 30, "percent_of_heat": 1.8}, {"branch": 2, "at": "q = (1/5, 0, 0)", "equivalent_wavevectors": 2, "frequency_cm-1": 22, "speed_km_per_s": 3.8, "lifetime_ps": 59, "percent_of_heat": 1.5}, {"branch": 3, "at": "q = (1/5, 1/15, 0)", "equivalent_wavevectors": 4, "frequency_cm-1": 63, "speed_km_per_s": 7.0, "lifetime_ps": 9.1, "percent_of_heat": 1.4}, {"branch": 1, "at": "q = (0, 1/15, 0)", "equivalent_wavevectors": 2, "frequency_cm-1": 15, "speed_km_per_s": 2.3, "lifetime_ps": 130, "percent_of_heat": 1.3}, {"branch": 3, "at": "q = (0, 1/15, 0)", "equivalent_wavevectors": 2, "frequency_cm-1": 52, "speed_km_per_s": 7.1, "lifetime_ps": 12, "percent_of_heat": 1.2}, {"branch": 3, "at": "q = (0, 0, 1/7)", "equivalent_wavevectors": 2, "frequency_cm-1": 25, "speed_km_per_s": 4.1, "lifetime_ps": 39, "percent_of_heat": 1.2}, {"branch": 2, "at": "q = (1/5, 1/15, −1/7)", "equivalent_wavevectors": 4, "frequency_cm-1": 34, "speed_km_per_s": 4.2, "lifetime_ps": 22, "percent_of_heat": 1.1}, {"branch": 2, "at": "q = (1/5, 1/15, 1/7)", "equivalent_wavevectors": 4, "frequency_cm-1": 50, "speed_km_per_s": 5.2, "lifetime_ps": 14, "percent_of_heat": 1.1}], "heat_capacity_weighted_anharmonic_linewidth_percent_of_frequency": 1.9, "cubic_forces_at_classical_thermal_displacements_percent_of_harmonic": 15, "four_phonon_percent_of_heat_carrying_phonons_scattering": 11, "tunnelling_percent_of_conductivity": 5}, "structure": {"cell": {"a": 10.234, "b": 3.146, "c": 6.967, "beta": 98.91}, "sites": [["Mg", "2a", 0, 0, 0], ["V", "4i", 0.3224, 0, 0.3064], ["O", "4i", 0.1845, 0, 0.1567], ["O", "4i", 0.1591, 0, 0.567], ["O", "4i", 0.444, 0, 0.1694]], "relaxed_in": "r²SCAN+rVV10", "starting_structure": "a calculated one from the Alexandria database"}, "ground_state": {"method": "r²SCAN+rVV10", "program": "dft", "energy_above_hull_meV_per_atom": 24, "magnetic_order": "none"}, "notes_on_the_results": {"notes": ["The direction of the lowest principal value lies 17° from the normal to a and b.", "The conductivity would be 14% higher without four-phonon scattering, and 6% lower in the relaxation-time approximation.", "Our own correction for the longest sound waves, which phono3py's mesh samples poorly, gives 8% of the conductivity.", "The grains' walls are taken to scatter every phonon. The conductivity in grains includes 0.38 W/(m K) of tunnelling, which was calculated again with the walls' scattering added to the modes' widths. The values by axis within one grain include tunnelling.", "Tunnelling isn't calculated again for the mean values without four-phonon scattering and with one isotope of each element, but is held at 0.37 W/(m K).", "By the fitted force constants, the lowest optical mode at Γ is 134 cm⁻¹, moving the atoms mostly along b, with 57% of its kinetic energy on V and 43% on O (25% on O1 and 13% on O2); and the lowest mode of the waves that double the cell, at q = (0, 0, 1/2), is 44 cm⁻¹, moving the atoms mostly along a, with 45% of its kinetic energy on O (20% on O3 and 19% on O1), 44% on V and 12% on Mg. A mode can be low because its atoms are heavy, so these shares needn't show which atom is held most loosely.", "A separate calculation of its harmonic spectrum, by frozen waves, found no imaginary mode at its own wavevectors.", "The remaining notes are on the crystal's structure and ground state.", "The crystal lies 24 meV per atom above another structure of this formula, one from the Materials Project in space group Pbcn."]}, "run_times": {"this_property": ["Drawing of randomly displaced supercells: 1 s on 4 vCPUs (AMD EPYC).", "r²SCAN+rVV10 single point, 74 runs: from 5 s (45 atoms, 2×2×2 k-mesh) to 12 s (45 atoms, 12 k-points) on 16 vCPUs, summing to 10 min.", "r²SCAN+rVV10 single point, 88 runs: from 8 s (27 atoms, 2×2×2 k-mesh) to 18 s (45 atoms, 6 k-points) on 4 vCPUs (AMD EPYC), summing to 19 min.", "r²SCAN DFPT permittivity and Born charges with their ground state (9 atoms, 96 k-points, further k-points of its own for the field's response): 11 s on 16 vCPUs (AMD EPYC).", "phono3py and FourPhonon, phonon Boltzmann transport with three-phonon scattering and randomly sampled four-phonon processes, after a fit of force constants to given forces (9 atoms, 1,050 three-phonon q-points): 3.9 min on 16 vCPUs (Intel Xeon).", "Together these used 5.1 vCPU-hours."]}}